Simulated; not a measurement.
{"formula": "BaMgPdGa2", "space_group": "Imm2", "property": "relaxed structure and formation energy", "method": {"name": "r²SCAN", "program": "dft", "known_error": "On alloys and other crystals with few anions or none in our tests, it missed measured formation enthalpies by 0.05 eV per atom and volumes by 1.5% on average. Its competing phases and elements may have used any of our builds. Put on one zero, their energies agreed within 0.13 meV per atom in nine of ten, but about one magnetic run in fifty ended in another state."}, "notes": ["A learned potential took the relaxation's first steps, and DFT finished it. No distortion of lower symmetry was looked for, except any that an order of spins or orbitals brings, so the crystal may be unstable against one.", "The hull is built from a list of measured and predicted phases of these elements, in the same method. Most of those were relaxed by a learned potential and then loosely by DFT, which in a few left the potential's cell as it was.", "In our tests the cohesive energies of 22 transition metals missed by 0.4 eV per atom on average, and a compound carries its elements' errors in proportion.", "The states at the Fermi level are averaged over about 0.1 eV.", "A label such as Ga1 counts that element's sites, in the structure's order.", "Our list of phases has no other structure of this formula, so none was compared."], "values": {"formation_energy_eV_per_atom": -0.542, "energy_above_hull_meV_per_atom": 91, "cohesive_energy_eV_per_atom": 3.25, "band_gap_eV": 0.0, "states_at_fermi_level_per_eV_per_atom": 0.41, "unenhanced_sommerfeld_coefficient_mJ_per_K2_per_mol_of_atoms": 0.96, "density_g_per_cm3": 5.92, "volume_Å3_per_atom": 22.86, "magnetic_order": "none", "dimensions_of_bonding": 3, "is_polar": true, "nearest_neighbours_Å": {"Pd–Ga": 2.62, "Mg–Pd": 2.65, "Ba–Ga": 3.44}, "neighbours": {"Ba": "8 Ga (4 at 3.44, 2 at 3.56 and 2 at 3.63 Å), 4 Pd at 3.48 Å and 4 Mg (2 at 3.57 and 2 at 3.61 Å)", "Mg": "2 Pd at 2.65 Å, 6 Ga (2 at 2.75 and 4 at 3.20 Å) and 4 Ba (2 at 3.57 and 2 at 3.61 Å) [distorted cuboctahedron]", "Pd": "3 Ga (1 at 2.62 and 2 at 2.69 Å), 2 Mg at 2.65 Å and 4 Ba at 3.48 Å", "Ga1": "1 Pd at 2.62 Å, 2 Ga at 2.72 Å, 2 Mg at 2.75 Å and 4 Ba at 3.44 Å", "Ga2": "2 Pd at 2.69 Å, 2 Ga at 2.72 Å, 4 Mg at 3.20 Å and 4 Ba (2 at 3.56 and 2 at 3.63 Å) [distorted cuboctahedron]"}, "lowest_mixture_of_other_formulas": [{"formula": "BaGa2", "space_group": "P6/mmm", "share_of_atoms": 0.6, "formation_energy_eV_per_atom": -0.577, "structure_is_from": "the Materials Project"}, {"formula": "MgPd", "space_group": "Pm-3m", "share_of_atoms": 0.4, "formation_energy_eV_per_atom": -0.717, "structure_is_from": "the Materials Project"}], "energy_above_that_mixture_meV_per_atom": 91}, "structure": {"cell": {"a": 4.469, "b": 4.59, "c": 11.146}, "sites": [["Ba", "2a", 0, 0, 0], ["Mg", "2b", 0, 0.5, 0.2501], ["Pd", "2a", 0, 0, 0.6214], ["Ga", "2a", 0, 0, 0.3868], ["Ga", "2b", 0, 0.5, 0.7481]], "relaxed_in": "r²SCAN", "before_relaxation": {"source": "a calculated one from the Alexandria database", "space_group": "Imm2", "cell": {"a": 4.55, "b": 4.615, "c": 11.189}, "sites": [["Ba", "2a", 0, 0, 0], ["Mg", "2b", 0, 0.5, 0.2505], ["Pd", "2a", 0, 0, 0.6242], ["Ga", "2a", 0, 0, 0.3908], ["Ga", "2b", 0, 0.5, 0.7461]]}}, "notes_on_the_results": {"notes": ["The formation energy is relative to bcc Ba, hcp Mg, fcc Pd (ferromagnetic in r²SCAN, unlike the real metal; the moments lower that metal by about 10 meV per Pd atom) and α-Ga.", "No moments survive from a start with parallel spins."]}, "run_times": {"relaxation_and_ground_state": ["The learned potential PET-MAD, first guess at the structure, which DFT may not use (5 atoms): 14 s on 4 vCPUs (AMD EPYC).", "r²SCAN single point, 4 runs (5 atoms): from 10 s (288 k-points, light settings) to 27 s (864 k-points) on 4 vCPUs (Intel Xeon), summing to 74 s.", "r²SCAN relaxation (5 atoms, 320 k-points, 4 steps): 29 s on 4 vCPUs (Intel Xeon).", "r²SCAN single point with band energies (5 atoms, 432 k-points, bands at 326 k-points): 57 s on 4 vCPUs (Intel Xeon).", "Together these used 12 vCPU-minutes."]}}